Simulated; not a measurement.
{"formula": "Ba2YTaO6", "space_group": "I4/m", "property": "Seebeck coefficient against doping and temperature", "of": {"carriers": "holes"}, "method": {"name": "Boltzmann equation at a constant relaxation time, on HSE06's bands with spin–orbit coupling, as our own script fitted them to its levels and r²SCAN's", "program": "The DFT code and BoltzTraP2 26.3.1", "known_error": "In our only tests with gaps over 1 eV in r²SCAN, on three oxides and TiCoSb, whose gaps reach 2.2 eV, it fell short of all 14 measured coefficients, typically by a third."}, "notes": ["BoltzTraP2 interpolated the bands from 325 k-points that symmetry leaves distinct, and misses further points near the edges by about 1 meV.", "Each mass is that of one parabolic band with as many holes and the same conductivity or Seebeck coefficient.", "The values without an axis are for grains of all orientations side by side.", "While one sign of carrier conducts, the coefficient depends on how the relaxation time changes with energy, and not on its length. The second set of values has scattering in proportion to the density of states, which in doped crystals missed measurements by more, nearly always falling short, and sometimes had the wrong sign.", "Doping only moves the Fermi level in the static crystal's bands, which is crude at 10²¹ per cm³. Phonon drag and polarons are left out, and whether the crystal can be so doped or so heated isn't calculated.", "The remaining notes are on the crystal's structure and ground state.", "In a wide-gap oxide of Ti, V, Nb, Ta, Mo or W, the gap in r²SCAN is typically 0 to 15% below the measured edge of absorption, by our tests."], "caution": "Some of these results are doubtful; see the notes after them.", "structure": {"cell": {"a": 5.965, "c": 8.48}, "sites": [["Ba", "4d", 0, 0.5, 0.25], ["Y", "2a", 0, 0, 0], ["Ta", "2b", 0, 0, 0.5], ["O", "4e", 0, 0, 0.2645], ["O", "8h", 0.2394, 0.29, 0]], "relaxed_in": "r²SCAN", "starting_structure": "a calculated one from the Materials Project"}, "values": {"net_doping_per_cm3": [1e+18, 1e+19, 1e+20, 1e+21], "seebeck_coefficient_microvolt_per_K": {"300 K": [766, 568, 370, 175], "600 K": [829, 631, 433, 235], "900 K": [863, 665, 466, 268]}, "seebeck_coefficient_with_scattering_by_density_of_states_microvolt_per_K": {"300 K": [746, 548, 350, 160], "600 K": [812, 614, 416, 219], "900 K": [844, 646, 448, 249]}, "seebeck_coefficient_by_axis_microvolt_per_K": {"a": {"300 K": [775, 576, 378, 184], "600 K": [837, 639, 441, 242], "900 K": [870, 671, 473, 274]}, "c": {"300 K": [755, 557, 359, 164], "600 K": [817, 619, 420, 223], "900 K": [852, 654, 456, 258]}}, "conductivity_over_relaxation_time_1e18_per_ohm_m_s": {"300 K": [0.012, 0.12, 1.2, 11], "600 K": [0.011, 0.11, 1.1, 11], "900 K": [0.0099, 0.099, 0.99, 9.7]}, "conductivity_over_relaxation_time_by_axis_1e18_per_ohm_m_s": {"a": {"300 K": [0.01, 0.1, 1.0, 10], "600 K": [0.0099, 0.099, 0.99, 9.9], "900 K": [0.0094, 0.094, 0.93, 9.3]}, "c": {"300 K": [0.015, 0.15, 1.5, 14], "600 K": [0.013, 0.13, 1.3, 12], "900 K": [0.011, 0.11, 1.1, 11]}}, "fermi_level_below_the_valence_band_top_eV": {"300 K": [-0.17, -0.11, -0.05, 0.02], "600 K": [-0.39, -0.27, -0.15, -0.02], "900 K": [-0.63, -0.45, -0.27, -0.08]}, "conductivity_mass_in_electron_masses": {"300 K": [2.4, 2.4, 2.4, 2.5], "600 K": [2.6, 2.6, 2.6, 2.6], "900 K": [2.8, 2.8, 2.9, 2.9]}, "seebeck_mass_in_electron_masses": {"300 K": [8.3, 8.3, 8.2, 7.7], "600 K": [6.7, 6.7, 6.7, 6.5], "900 K": [5.8, 5.8, 5.8, 5.7]}, "highest_power_factor_over_relaxation_time_1e10_W_per_m_K2_s": {"300 K": 35, "600 K": 59, "900 K": 70}, "doping_at_that_power_factor_per_cm3": {"300 K": 1e+21, "600 K": 1e+21, "900 K": 1e+21}, "seebeck_coefficient_at_that_power_factor_microvolt_per_K": {"300 K": 175, "600 K": 235, "900 K": 268}, "gap_of_these_bands_eV": 5.02}, "ground_state": {"method": "r²SCAN", "program": "dft", "energy_above_hull_meV_per_atom": 0, "magnetic_order": "none"}, "notes_on_the_results": {"notes": ["The bands are r²SCAN's, corrected by a fit to HSE06's own levels at 54 k-points. Near the edges the fit misses a point that is left out of it by about 2 meV, on average.", "The bands have a gap of 5.02 eV, against a gap of 4.02 eV in r²SCAN with spin–orbit coupling.", "Within 0.3 eV of their top, the valence bands have maxima at Γ (one valley, shared by 2 bands), at the zone-boundary point k = (0, 0, 1) (one valley) and at Γ (one valley, shared by 2 bands, 0.16 eV lower). Here k is in the reciprocal axes of the conventional cell. Valleys with a barrier of under 15 meV between them count as one.", "The highest power factor is sought among the dopings of 10¹⁷ to 10²¹ per cm³ that give the coefficient the carriers' own sign, and leave the Fermi level within 0.5 eV of the gap. At 300, 600 and 900 K it is still rising at one of those limits."]}, "run_times": {"this_property": ["r²SCAN+SOC single point with band energies, 5 runs (10 atoms, 4×4×4 k-mesh): from 11 s (bands at 36 k-points) to 21 s (bands at 86 k-points) on 16 vCPUs (AMD EPYC), summing to 81 s.", "r²SCAN+SOC single point with band energies (10 atoms, 4×4×4 k-mesh, bands at 6 k-points): 17 s on 4 vCPUs (AMD EPYC).", "Gaussian-process model of a hybrid's correction to the bands, 3 runs: 2 to 3 s each on 4 vCPUs (AMD EPYC), summing to 7 s.", "HSE06+SOC single point with band energies, 2 runs (10 atoms, 3×3×3 k-mesh, light settings): 62 s (bands at 20 k-points) and 1.9 min (bands at 28 k-points) on 16 vCPUs (AMD EPYC).", "BoltzTraP2, band interpolation and Boltzmann transport (10 atoms, 13 bands, 325 irreducible k-points): 8 s on 4 vCPUs (AMD EPYC).", "BoltzTraP2, band interpolation and search for valleys (10 atoms, 13 bands, 325 irreducible k-points): 4 s on 4 vCPUs (AMD EPYC).", "Together these used 70 vCPU-minutes."]}}